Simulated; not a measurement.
{"formula": "Bi2O3", "space_group": "Pccn", "property": "surface energy and band edges", "of": {"face": "(1 0 0)", "termination": "Bi, with O at 0.43 Å beneath it as cut"}, "method": {"name": "r²SCAN on a slab, with HSE06 for the band edges that are marked so", "program": "dft", "known_error": "In our tests on ten faces, ionisation energies were on average 0.4 eV off in HSE06 and 0.8 in r²SCAN, and up to 1.1 and 1.7 too low (MgO), and seven faces' affinities 0.3 and 0.4 eV off on average, and up to 0.9 and 1.2; the surface energy is untested."}, "notes": ["Those differ slightly, which adds to the error of any difference between the runs, and can by itself fail a check.", "The cut breaks 5.6 Bi–O (2.48 Å) bonds per nm², for the two new faces together.", "The slab is bare and stoichiometric. A learned potential (PET-OMat) chose its cut and starting positions, from which r²SCAN relaxed it, with its middle held. A reconstruction may have been missed."], "structure": {"cell": {"a": 5.118, "b": 12.689, "c": 5.602}, "sites": [["Bi", "8e", 0.0418, 0.1261, 0.1823], ["O", "4c", 0.25, 0.25, 0.4902], ["O", "8e", 0.1256, 0.0575, 0.8343]], "relaxed_in": "r²SCAN", "starting_structure": "a measured one from the Crystallography Open Database", "slab": {"atoms": 60, "thickness_A": 15.4, "surface_cell": {"a": 5.6, "b": 12.69, "gamma": 90.0}}}, "values": {"surface_energy_J_per_m2": 0.21, "ionisation_energy_eV": 5.11, "electron_affinity_eV": 2.41, "ionisation_energy_hse06_eV": 5.51, "electron_affinity_hse06_eV": 2.23, "gap_at_face_eV": 2.7, "tensile_surface_stress_averaged_over_directions_N_per_m": 0.1, "outer_atoms_move_out_from_slab_middle_A": {"Bi": -0.01}}, "ground_state": {"method": "r²SCAN", "program": "dft", "energy_above_hull_meV_per_atom": 0, "magnetic_order": "none"}, "notes_on_the_results": {"notes": ["The values leave out spin–orbit coupling, which takes the crystal's gap from 2.70 to 2.61 eV, and can move both band edges.", "The remaining notes are on the crystal's structure and ground state.", "Without spin–orbit coupling, a wide gap in r²SCAN of an oxide of Bi is typically within about 10% of the measured edge of absorption."]}, "run_times": {"this_property": ["The learned potential PET-OMat, first guess at the structure, which DFT may not use (20 atoms): 9 s on 4 vCPUs (AMD EPYC).", "The learned potential PET-OMat, screening and relaxations of candidate slabs, 3 runs (at most 128 atoms): from 48 s (1 face) to 13 min (14 faces) on 16 vCPUs (AMD EPYC), summing to 16 min.", "r²SCAN relaxation in a fixed cell, 6 runs (cell with vacuum): from 6 s (20 atoms, 12 k-points, 5 steps) to 64 s (100 atoms, 6 k-points, 5 steps) on 16 vCPUs, summing to 2.9 min.", "r²SCAN single point, 5 runs (cell with vacuum): from 14 s (40 atoms, 16 k-points) to 57 s (100 atoms, 8 k-points) on 16 vCPUs, summing to 2.3 min.", "r²SCAN single point, 7 runs: from 11 s (20 atoms, 9 k-points, cell with vacuum) to 31 s (60 atoms, 3 k-points, cell with vacuum) on 4 vCPUs (AMD EPYC), summing to 2.1 min.", "r²SCAN single point with band energies, 3 runs (cell with vacuum): from 49 s (40 atoms, 16 k-points, bands at 28 k-points) to 2.2 min (100 atoms, 8 k-points, bands at 18 k-points) on 16 vCPUs, summing to 4.6 min.", "r²SCAN single point with band energies, 2 runs (20 atoms, 24 k-points, bands at 1 k-point): 12 to 13 s each on 4 vCPUs (AMD EPYC).", "HSE06 single point (20 atoms, 24 k-points): 26 s on 16 vCPUs (Intel Xeon).", "HSE06 single point, 3 runs (cell with vacuum): from 75 s (20 atoms, 9 k-points) to 57 min (60 atoms, 3 k-points) on 16 vCPUs, summing to 63 min.", "Together these used 24 vCPU-hours.", "These runs were for 3 cuts of its faces together."]}}